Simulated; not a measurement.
{"series": "Pd through openings in monolayer 1T-PtSe₂", "what_changes": "the opening", "about": "These values are gathered from the members' own records, and the series may have further members that aren't given here. A pair of members is compared in the methods that have both. The methods disagree on it if two put it in opposite orders, each by more than any stated margin, and it's otherwise too close to tell if one is within that margin. Signs are counted likewise. A percentage is null where the mean size is within the margin. Agreement between methods doesn't show that they're right.", "quantities": [{"quantity": "the barrier for one neutral atom to pass through, from where it lands on the upper face (0 where it falls into the opening; a low one can hide a deep trap, as it leaves out the energy to get away), in eV", "methods_and_checks": ["Plane-wave PAW DFT in our DFT code, on a neutral, free-standing sheet. r²SCAN+rVV10 (in TaS₂ and NbS₂, rev-vdW-DF2) relaxed the minima and paths, which the learned potential PET-MAD-S 1.6 proposed, and the other functionals are single points at its structures. The barriers are unchecked, as we found no measured one for a metal's passage through a known opening. Against related measurements, mostly on supported sheets or bulk crystals, r²SCAN+rVV10 missed two of our marks. Taking a top under the free atom's energy plus 0.3 eV as passable, it gave 4 of 5 reported outcomes (3 of them inferred with DFT's help), but not the only one that was blocked, Au at bilayer silica. For K on graphene it gave a binding 46% (0.46 eV) stronger, and a height just over 7% lower, than those on graphite, against marks of 25% and 7%. It met our marks on 6 bond lengths in graphene's holes (1.2% off on average; 4 are EXAFS fits of N-doped carbon powders) and on adatoms' sites and magnetism (5 of 6 right, but not Co's site). The search can miss a lower path or minimum. A second one, with other random starts and twice the effort, moved 5 of 58 random cases' barriers by over 0.1 eV: one down by 0.4 eV (53%), and four up by 8 to 14%. Another learned potential led DFT to a barrier over 0.1 eV lower in 2 of 27 (by 4 to 5%), and to such a deeper minimum in 1 of 28 (by 7% of its binding). Cells about twice as large moved 10 barriers by 0.05 eV on average (1.5% of their mean, but 45% of the smallest), and their binding energies by up to 7%, though the cases that depend most on the k-mesh weren't among them. In 4 cases VASP, on the same structures, differed by up to 0.02 eV in the barrier (at most 8%) and up to 0.13 eV in the binding energy (29% of that one)."], "members": [{"member": "no defect", "HSE06+rVV10": 2.6, "rev-vdW-DF2": 2.14, "RPBE": 2.33}, {"member": "one Pt vacancy", "note": "A trap lies on the path, out of which the atom has to climb about 1.8 eV in r²SCAN+rVV10, more than the barrier from above. The highest hop stays outside the sheet, on one face, so the crossing itself is easier than the barrier. The finer k-mesh moved r²SCAN+rVV10's binding energy from 7.04 to 7.50 eV, so it probably depends on the cell's size too. The finer k-mesh moved r²SCAN+rVV10's barrier from 0.12 to 0.22 eV, so it probably depends on the cell's size too.", "r²SCAN+rVV10": 0.22, "HSE06+rVV10": 0.19, "rev-vdW-DF2": 0.2, "RPBE": 0.2}, {"member": "one Se vacancy in the upper face", "r²SCAN+rVV10": 3.09, "HSE06+rVV10": 3.2, "rev-vdW-DF2": 3.0, "RPBE": 3.14}, {"member": "two Se vacancies, one in each face and as close as they can be", "note": "In r²SCAN+rVV10 the opening holds the atom 2.1 eV more tightly than the perfect sheet does, so getting away costs more than passing.", "r²SCAN+rVV10": 1.84, "HSE06+rVV10": 1.99, "rev-vdW-DF2": 1.84, "RPBE": 2.01}]}, {"quantity": "the atom's binding energy in the deepest minimum that was found at the opening with the sheet's atoms in their places, from the free atom (positive where it binds), in eV", "methods_and_checks": ["Plane-wave PAW DFT in our DFT code, on a neutral, free-standing sheet. r²SCAN+rVV10 (in TaS₂ and NbS₂, rev-vdW-DF2) relaxed the minima and paths, which the learned potential PET-MAD-S 1.6 proposed, and the other functionals are single points at its structures. The barriers are unchecked, as we found no measured one for a metal's passage through a known opening. Against related measurements, mostly on supported sheets or bulk crystals, r²SCAN+rVV10 missed two of our marks. Taking a top under the free atom's energy plus 0.3 eV as passable, it gave 4 of 5 reported outcomes (3 of them inferred with DFT's help), but not the only one that was blocked, Au at bilayer silica. For K on graphene it gave a binding 46% (0.46 eV) stronger, and a height just over 7% lower, than those on graphite, against marks of 25% and 7%. It met our marks on 6 bond lengths in graphene's holes (1.2% off on average; 4 are EXAFS fits of N-doped carbon powders) and on adatoms' sites and magnetism (5 of 6 right, but not Co's site). The search can miss a lower path or minimum. A second one, with other random starts and twice the effort, moved 5 of 58 random cases' barriers by over 0.1 eV: one down by 0.4 eV (53%), and four up by 8 to 14%. Another learned potential led DFT to a barrier over 0.1 eV lower in 2 of 27 (by 4 to 5%), and to such a deeper minimum in 1 of 28 (by 7% of its binding). Cells about twice as large moved 10 barriers by 0.05 eV on average (1.5% of their mean, but 45% of the smallest), and their binding energies by up to 7%, though the cases that depend most on the k-mesh weren't among them. In 4 cases VASP, on the same structures, differed by up to 0.02 eV in the barrier (at most 8%) and up to 0.13 eV in the binding energy (29% of that one)."], "members": [{"member": "no defect", "r²SCAN+rVV10": 2.71, "HSE06+rVV10": 2.2, "rev-vdW-DF2": 2.43, "RPBE": 1.72}, {"member": "one Pt vacancy", "note": "The finer k-mesh moved r²SCAN+rVV10's binding energy from 7.04 to 7.50 eV, so it probably depends on the cell's size too. The finer k-mesh moved r²SCAN+rVV10's barrier from 0.12 to 0.22 eV, so it probably depends on the cell's size too.", "r²SCAN+rVV10": 7.5, "HSE06+rVV10": 6.98, "rev-vdW-DF2": 6.57, "RPBE": 5.56}, {"member": "one Se vacancy in the upper face", "r²SCAN+rVV10": 4.86, "HSE06+rVV10": 4.32, "rev-vdW-DF2": 4.32, "RPBE": 3.34}, {"member": "two Se vacancies, one in each face and as close as they can be", "r²SCAN+rVV10": 4.83, "HSE06+rVV10": 4.28, "rev-vdW-DF2": 4.26, "RPBE": 3.29}], "agreement": {"margin": 0.1, "all methods": {"on_each_member's_sign": {"agree": 4, "disagree": 0}, "on_each_pair's_order": {"agree": 5, "disagree": 0, "too_close_to_tell": 1}}, "HSE06+rVV10 against r²SCAN+rVV10": {"on_each_member's_sign": {"agree": 4, "disagree": 0}, "on_each_pair's_order": {"agree": 5, "disagree": 0, "too_close_to_tell": 1}, "mean_difference": -0.53, "mean_absolute_difference_as_percent_of_the_mean_size": 10.7, "mean_absolute_difference_in_changes_between_members_as_percent_of_their_mean_size": 1.0}, "rev-vdW-DF2 against r²SCAN+rVV10": {"on_each_member's_sign": {"agree": 4, "disagree": 0}, "on_each_pair's_order": {"agree": 5, "disagree": 0, "too_close_to_tell": 1}, "mean_difference": -0.58, "mean_absolute_difference_as_percent_of_the_mean_size": 11.7, "mean_absolute_difference_in_changes_between_members_as_percent_of_their_mean_size": 13.8}, "RPBE against r²SCAN+rVV10": {"on_each_member's_sign": {"agree": 4, "disagree": 0}, "on_each_pair's_order": {"agree": 5, "disagree": 0, "too_close_to_tell": 1}, "mean_difference": -1.5, "mean_absolute_difference_as_percent_of_the_mean_size": 30.1, "mean_absolute_difference_in_changes_between_members_as_percent_of_their_mean_size": 19.9}}}]}